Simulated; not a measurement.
{"formula": "KPbSnBr5", "space_group": "C2/c", "property": "Bader charges", "method": {"name": "r²SCAN+rVV10, with Bader's analysis of the density", "program": "our DFT code", "known_error": "In our tests on over 100 crystals, our DFT code's and VASP's mean charges of an element differed by 0.01 e in the median, and by about 0.3 e at most, in perchlorates, where our DFT code's match a calculation with all the electrons."}, "notes": ["A Bader charge is not an oxidation state: in a salt it's usually smaller, and in an alloy it also counts how the atoms share the space.", "Our own script averages the atoms' charges, and gives any maximum of the density on a bond between two like atoms of a non-metal or metalloid to those atoms.", "The values leave out spin–orbit coupling.", "The remaining notes are on the crystal's structure and ground state.", "Without spin–orbit coupling, the gap in r²SCAN+rVV10 of a halide of Tl or Pb is typically about 10% too narrow.", "With spin–orbit coupling a gap in r²SCAN+rVV10 is usually too narrow, so it needn't be nearer the real one than the gap without."], "values": {"mean_charges_e": {"K": 0.87, "Pb": 1.2, "Sn": 1.17, "Br": -0.65}, "mean_basin_volumes_Å3": {"K": 22.7, "Pb": 25.7, "Sn": 25.3, "Br": 40.5}}, "structure": {"cell": {"a": 10.674, "b": 11.626, "c": 10.318, "beta": 112.97}, "sites": [["K", "4e", 0, 0.0906, 0.25], ["Pb", "4c", 0.25, 0.25, 0], ["Sn", "4e", 0, 0.506, 0.25], ["Br", "4e", 0, 0.8106, 0.25], ["Br", "8f", 0.0132, 0.3361, 0.0714], ["Br", "8f", 0.2038, 0.0107, 0.0893]], "relaxed_in": "r²SCAN+rVV10", "starting_structure": "a calculated one from the Alexandria database"}, "ground_state": {"method": "r²SCAN+rVV10", "program": "our DFT code", "energy_above_hull_meV_per_atom": 77, "magnetic_order": "none"}, "notes_on_the_results": {"notes": ["The basins leave out 6% of the cell, where the density is under 0.001 electrons per bohr³."]}, "run_times": {"this_property": ["Our DFT code, r²SCAN+rVV10 single point with Bader charges (16 atoms, 96 k-points): 13 s on 16 vCPUs (Intel Xeon)."]}}